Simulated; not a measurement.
{"formula": "Pr2ThS5", "space_group": "Pnma", "property": "refractive index and optical absorption", "method": {"name": "r²SCAN by independent particles, moved to HSE06's gap, without excitons, local fields, phonons or spin–orbit coupling", "program": "our DFT code"}, "notes": ["The 4f electrons of Pr are held in the core, so every transition from or to them is missing, and the real crystal can absorb light below these onsets.", "The onsets share the error of HSE06's gap. In our tests on six semiconductors with 4f electrons in the core, HSE06's gap was narrower than the measured one, mostly an edge of absorption, by 0.35 eV on average and by up to 0.6.", "The remaining notes are on the crystal's structure and ground state.", "Pr is calculated as trivalent, with its 4f electrons held in the core, so their moment and levels are left out. Its PAW file is pslibrary's, regenerated with an added f projector that was set by agreement with VASP.", "The gap in r²SCAN is typically 20 to 30% too narrow, by our tests.", "The ground state's values with spin–orbit coupling are our DFT code's without it, plus the changes that VASP finds in r²SCAN, since our DFT code can't add it with our PAW files that hold 4f electrons in the core."], "caution": "Some of these results are doubtful; see the notes after them.", "values": {"refractive_index_at_long_wavelengths": 2.65, "electronic_permittivity": 7.02, "refractive_index_at_589_nm": 2.83, "refractive_index_at_589_nm_by_polarisation": {"along a": 2.84, "along b": 2.86, "along c": 2.81}, "birefringence_at_long_wavelengths": 0.04, "birefringence_at_589_nm": 0.052, "abbe_number": null, "onset_of_direct_absorption_at_1_per_μm_eV": 2.76, "onset_above_band_gap_eV": 0.54, "onset_of_direct_absorption_at_10_per_μm_eV": 3.64, "direct_absorption_at_589_nm_per_μm": 0, "efficiency_of_an_ideal_solar_cell_0.5_μm_thick_by_direct_absorption_percent": 9.0}, "structure": {"cell": {"a": 12.16, "b": 8.294, "c": 7.618}, "sites": [["Pr", "8d", 0.1777, 0.0001, 0.0191], ["Th", "4c", 0.4913, 0.25, 0.0741], ["S", "4c", 0.2157, 0.25, 0.3005], ["S", "4c", 0.3138, 0.25, 0.8279], ["S", "4c", 0.4985, 0.25, 0.4566], ["S", "8d", 0.0996, 0.0415, 0.661]], "relaxed_in": "r²SCAN", "starting_structure": "a calculated one from the Materials Project"}, "ground_state": {"method": "r²SCAN", "program": "our DFT code", "energy_above_hull_meV_per_atom": 0, "magnetic_order_without_4f_moments": "none"}, "notes_on_the_results": {"notes": ["Every transition is moved up by 0.48 eV, which makes the least direct gap 2.22 eV, as in HSE06. That is also its band gap.", "The transition across r²SCAN's least direct gap, at Γ, is weak: its Kane energy 2|p|²/m is 0.03 eV, as a mean over polarisations (0.00 along a, 0.00 along b and 0.08 along c). The first transition at that point whose mean Kane energy is 1 eV or more lies 1.89 eV higher.", "Direct absorption that is under 1 per μm, but can still matter in a thick piece, begins at the least direct gap of 2.22 eV.", "Some polarisation reaches 1 per μm at 2.45 eV, and at 2.86 eV all of them do, a spread of 0.41 eV. By axis, it is first reached at 2.76 eV along a, 2.45 eV along b and 2.86 eV along c. In between, the strongest absorption falls back to 1.4 per μm, at 2.80 eV.", "Up to 9 eV, the mean ε₂, smoothed, has a peak of 12 at 5.2 eV.", "The mean index rises by 0.1676 from 656 to 486 nm, for an Abbe number of 11.0, which doesn't count, since the crystal absorbs at or near those wavelengths.", "Sunlight (AM1.5G) offers 10.3 mA/cm² above the band gap of 2.22 eV, of which a film 500 nm thick on a mirror, with no reflection at its front, absorbs 5.2. With only the radiative loss of a perfect absorber with that gap, a film's efficiency would be 9.0%.", "Spin–orbit coupling, which is left out, narrows the least direct gap by an estimated 0.07 eV, and may move the onsets by as much."], "on_the_method": {"known_error": "We have no test with 4f electrons held in the core, and in our tests on 54 other crystals with direct gaps over 1.2 eV, it missed the refractive index measured below the gap by 3% on average."}}, "run_times": {"this_property": ["Our DFT code, HSE06 single point with band energies (32 atoms, 18 k-points, bands at 6 k-points): 12 min on 32 vCPUs (AMD EPYC).", "Our DFT code, r²SCAN single point with independent-particle optics (32 atoms, 24 k-points, 229 empty bands): 14 min on 16 vCPUs (AMD EPYC).", "Our DFT code, r²SCAN single point with independent-particle optics (32 atoms, 24 k-points, 1 k-point for the optics, 143 empty bands): 87 s on 4 vCPUs (AMD EPYC).", "Together these used 10 vCPU-hours."]}}